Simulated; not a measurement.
{"formula": "CaLaPt2P2", "space_group": "P-3m1", "property": "Bader charges", "method": {"name": "r²SCAN, with Bader's analysis of the density", "program": "our DFT code", "known_error": "In our tests on over 100 crystals, our DFT code's and VASP's mean charges of an element differed by 0.01 e in the median, and by about 0.3 e at most, in perchlorates, where our DFT code's match a calculation with all the electrons."}, "notes": ["A Bader charge is not an oxidation state: in a salt it's usually smaller, and in an alloy it also counts how the atoms share the space.", "Our own script averages the atoms' charges, and gives any maximum of the density on a bond between two like atoms of a non-metal or metalloid to those atoms.", "Electrons between the atoms, as in an electride, count as an atom's unless the density has a maximum there.", "The values leave out spin–orbit coupling."], "structure": {"cell": {"a": 4.139, "c": 8.295}, "sites": [["Ca", "1a", 0, 0, 0], ["La", "1b", 0, 0, 0.5], ["Pt", "2d", "1/3", "2/3", 0.2435], ["P", "2d", "1/3", "2/3", 0.75]], "relaxed_in": "r²SCAN", "starting_structure": "a calculated one, made by putting other elements into a structure from the Materials Project or the Crystallography Open Database and relaxing it with the learned potential PET-OMat"}, "values": {"mean_charges_e": {"Ca": 1.47, "La": 1.71, "Pt": -0.92, "P": -0.67}, "mean_basin_volumes_Å3": {"Ca": 13.1, "La": 20.2, "Pt": 24.4, "P": 20.5}}, "ground_state": {"method": "r²SCAN", "program": "our DFT code", "energy_above_hull_meV_per_atom": 7, "magnetic_order": "none"}, "run_times": {"this_property": ["Our DFT code, r²SCAN single point with Bader charges (6 atoms, 882 k-points): 12 s on 4 vCPUs (AMD EPYC)."]}}